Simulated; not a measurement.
{"formula": "V2Mo4Ga3C3", "space_group": "C2/c", "property": "orbital make-up of the electronic states", "method": {"name": "r²SCAN, with Löwdin's projections of the states", "program": "our DFT code", "known_error": "In our tests on 61 crystals, our DFT code and VASP agreed within 0.05 eV on a centre and 1 point on a share nine times in ten, but another choice of orbitals often changes a share by 10 to 60% of itself, and typically moves a centre by 0.1 eV, or by 0.3 for an early metal's d and 0.7 for a metal's p."}, "notes": ["Our DFT code projects the states on free atoms' orbitals, made orthogonal by Löwdin's method, and our own script averages over energy, so counts and shares are approximate.", "A shell's centre is the mean energy of the middle 80% of its filled states, over all its element's atoms, and its marks are the means around their 10% and 90% points. Its count includes its share of the bonds, so a formally empty shell has one too.", "Energies are from the Fermi level, and states are counted down to −17 eV. A shell may have gaps between its marks, so its centre is a mean and needn't be a level. Weight in a distant band can pull a mark far out, and the centre too.", "Densities of states are of both spins, and are converged to about 5%, except beside narrow peaks and in dips. Those at the Fermi level are averaged over about 0.1 eV, so beside a steep edge they take in its tail.", "The rest of the states lies in shells that aren't named, such as most elements' outer s, or in no orbital, as between the atoms. Most metals' empty p shells aren't projected on, so their neighbours' counts and shares take in part of that weight."], "structure": {"cell": {"a": 9.049, "b": 5.228, "c": 13.259, "beta": 103.11}, "sites": [["V", "8f", 0.057, 0.085, 0.9153], ["Mo", "8f", 0.1136, 0.421, 0.0901], ["Mo", "8f", 0.2178, 0.4147, 0.4097], ["Ga", "4e", 0, 0.5973, 0.25], ["Ga", "8f", 0.1599, 0.0768, 0.2492], ["C", "4c", 0.25, 0.25, 0], ["C", "8f", 0.0792, 0.2379, 0.5]], "relaxed_in": "r²SCAN", "starting_structure": "a calculated one from the Open Quantum Materials Database"}, "values": {"filled_shells": {"V 3d": {"electrons_per_atom": 3.9, "centre_eV": -2.73, "lower_mark_eV": -6.7, "upper_mark_eV": -0.4}, "Mo 4d": {"electrons_per_atom": 5.2, "centre_eV": -3.52, "lower_mark_eV": -7.9, "upper_mark_eV": -0.6}, "Ga 4s": {"electrons_per_atom": 1.1, "centre_eV": -6.91, "lower_mark_eV": -9.6, "upper_mark_eV": -3.8}, "Ga 4p": {"electrons_per_atom": 2.2, "centre_eV": -3.65, "lower_mark_eV": -8.1, "upper_mark_eV": -1.5}, "C 2p": {"electrons_per_atom": 3.1, "centre_eV": -5.42, "lower_mark_eV": -6.8, "upper_mark_eV": -3.6}}, "states_at_the_fermi_level_per_eV_per_atom": 0.61, "mean_states_per_eV_per_atom_in_ranges_from_the_fermi_level": {"−1.5 to 0 eV": 0.43, "−0.3 to 0 eV": 0.59, "0 to 0.3 eV": 0.61, "0 to 1.5 eV": 0.81}, "shares_at_the_fermi_level_percent": {"Mo 4d": 55, "V 3d": 33, "Ga 4p": 6, "C 2p": 3, "Ga 4s": 2, "the rest": 2}, "states_at_the_fermi_level_per_eV_per_atom_of_its_element": {"V 3d": 1.19, "Mo 4d": 1.0, "Ga 4s": 0.041, "Ga 4p": 0.14, "C 2p": 0.07}}, "ground_state": {"method": "r²SCAN", "program": "our DFT code", "energy_above_hull_meV_per_atom": 40, "magnetic_order": "none"}, "notes_on_the_results": {"notes": ["Within 1.5 eV of the Fermi level the density of states, per eV and atom and averaged over about 0.1 eV, is highest (1.26) at +1.25 eV. Within 1.5 eV of the Fermi level it is lowest (0.31) at −1.40 eV."]}, "run_times": {"this_property": ["Our DFT code, r²SCAN single point with density of states (24 atoms, 192 k-points, 1,125-point k-mesh for the density of states): 2.5 min on 16 vCPUs (Intel Xeon)."]}}